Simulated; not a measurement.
{"formula": "RbTlPb2I6", "space_group": "R3", "property": "orbital make-up of the electronic states", "method": {"name": "r²SCAN+rVV10, with Löwdin's projections of the states", "program": "our DFT code", "known_error": "In our tests on 61 crystals, our DFT code and VASP agreed within 0.05 eV on a centre and 1 point on a share nine times in ten, but another choice of orbitals often changes a share by 10 to 60% of itself, and typically moves a centre by 0.1 eV, or by 0.3 for an early metal's d and 0.7 for a metal's p."}, "notes": ["Our DFT code projects the states on free atoms' orbitals, made orthogonal by Löwdin's method, and our own script averages over energy, so counts and shares are approximate.", "A shell's centre is the mean energy of the middle 80% of its filled states, over all its element's atoms, and its marks are the means around their 10% and 90% points. Its count includes its share of the bonds, so a formally empty shell has one too.", "Energies are from the valence-band top, and states are counted down to −17 eV. A shell may have gaps between its marks, so its centre is a mean and needn't be a level. Weight in a distant band can pull a mark far out, and the centre too.", "The shares of the highest filled and the lowest empty state are means over any states that are degenerate with them. Those within 0.3 eV can differ, since a flatter band nearby can outweigh that state.", "The rest of the states lies in shells that aren't named, such as most elements' outer s, or in no orbital, as between the atoms. Most metals' empty p shells aren't projected on, so their neighbours' counts and shares take in part of that weight.", "These states are calculated without spin–orbit coupling, which would split I 5p, Pb 6p, Rb 4p and Tl 6p.", "The remaining notes are on the crystal's structure and ground state.", "Without spin–orbit coupling, the gap in r²SCAN+rVV10 of a halide of Tl or Pb is typically about 10% too narrow.", "With spin–orbit coupling a gap in r²SCAN+rVV10 is usually too narrow, so it needn't be nearer the real one than the gap without."], "values": {"filled_shells": {"Rb 4p": {"electrons_per_atom": 6.0, "centre_eV": -10.37, "lower_mark_eV": -10.4, "upper_mark_eV": -10.3}, "Tl 6s": {"electrons_per_atom": 2.0, "centre_eV": -4.15, "lower_mark_eV": -4.8, "upper_mark_eV": -0.7}, "Tl 6p": {"electrons_per_atom": 0.9, "centre_eV": null, "lower_mark_eV": null, "upper_mark_eV": -1.3}, "Pb 6s": {"electrons_per_atom": 2.0, "centre_eV": -7.18, "lower_mark_eV": -9.3, "upper_mark_eV": -1.8}, "Pb 6p": {"electrons_per_atom": 1.6, "centre_eV": null, "lower_mark_eV": null, "upper_mark_eV": -1.7}, "I 5p": {"electrons_per_atom": 5.4, "centre_eV": -1.58, "lower_mark_eV": -3.1, "upper_mark_eV": -0.8}}, "shares_within_0.3_eV_of_the_valence_band_top_percent": {"I 5p": 75, "Pb 6s": 19, "Tl 6s": 3, "Pb 6p": 2, "the rest": 1}, "shares_within_0.3_eV_of_the_conduction_band_bottom_percent": {"Pb 6p": 75, "I 5p": 9, "Tl 6p": 2, "the rest": 13}, "shares_of_the_highest_filled_state_percent": {"I 5p": 74, "Pb 6s": 24, "Pb 6p": 1, "the rest": 1}, "shares_of_the_lowest_empty_state_percent": {"Pb 6p": 81, "I 5p": 6, "the rest": 12}}, "structure": {"cell": {"a": 8.639, "c": 21.403}, "sites": [["Rb", "3a", 0, 0, 0], ["Tl", "3a", 0, 0, 0.4876], ["Pb", "3a", 0, 0, 0.2796], ["Pb", "3a", 0, 0, 0.7838], ["I", "9b", 0.0102, 0.3923, 0.538], ["I", "9b", 0.0128, 0.6024, 0.0389]], "relaxed_in": "r²SCAN+rVV10", "starting_structure": "a calculated one from the Alexandria database"}, "ground_state": {"method": "r²SCAN+rVV10", "program": "our DFT code", "energy_above_hull_meV_per_atom": 52, "magnetic_order": "none"}, "notes_on_the_results": {"notes": ["Part of Tl 6p lies far down, among the s bands, which pull its lower mark down to −12.0 eV, and can pull its centre too, which comes out at −3.34 eV, so neither is given as a value.", "Part of Pb 6p lies far down, among the s bands, which pull its lower mark down to −11.8 eV, and can pull its centre too, which comes out at −3.60 eV, so neither is given as a value.", "The highest energy at which Rb 4p holds most of the states is −10.32 eV, and the next band begins 1.95 eV above that."]}, "run_times": {"this_property": ["Our DFT code, r²SCAN+rVV10 single point with density of states (10 atoms, 4×4×4 k-mesh, 8×8×8 k-mesh for the density of states): 52 s on 16 vCPUs (AMD EPYC)."]}}